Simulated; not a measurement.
{"formula": "K3La3TiS8", "space_group": "R-3m", "property": "electric field gradients and quadrupole couplings", "method": {"name": "r²SCAN+rVV10", "program": "dft", "known_error": "In our tests on 74 crystals, 83 quadrupole couplings of various elements lay typically 10% from the measured ones, and within 25% four times in five, though small ones can be far off."}, "notes": ["The gradients are for atoms at rest. Vzz is the tensor's principal value of largest size. A coupling is the size of eQVzz/h, for the isotope's tabulated quadrupole moment Q (Stone, IAEA, INDC(NDS)-0833, 2021). A site's number counts its element's sites in the structure's order.", "The remaining notes are on the crystal's structure and ground state.", "The gap in r²SCAN+rVV10 is typically 20 to 30% too narrow, by our tests."], "structure": {"cell": {"a": 8.22, "c": 22.055}, "sites": [["K", "9d", 0.5, 0, 0.5], ["La", "9e", 0.5, 0, 0], ["Ti", "3a", 0, 0, 0], ["S", "6c", 0, 0, 0.2614], ["S", "18h", 0.146, 0.854, 0.0636]], "relaxed_in": "r²SCAN+rVV10", "starting_structure": "a calculated one from the Alexandria database"}, "values": {"sites": {"K": {"Vzz_1e21_V_per_m2": -1.79, "asymmetry": 0.37, "isotope": "39K", "quadrupole_coupling_size_MHz": 2.61, "highest_NQR_line_MHz": 1.34}, "La": {"Vzz_1e21_V_per_m2": 10.4, "asymmetry": 0.19, "Vzz_axis": "at 85° to its shortest bond (to S)", "isotope": "139La", "quadrupole_coupling_size_MHz": 51.7, "highest_NQR_line_MHz": 11.0}, "Ti": {"Vzz_1e21_V_per_m2": 0.11, "asymmetry": 0.0, "isotope": "49Ti", "quadrupole_coupling_size_MHz": 0.656, "highest_NQR_line_MHz": 0.14}, "S1": {"Vzz_1e21_V_per_m2": 1.58, "asymmetry": 0.0, "isotope": "33S", "quadrupole_coupling_size_MHz": 2.65, "highest_NQR_line_MHz": 1.33}, "S2": {"Vzz_1e21_V_per_m2": 4.14, "asymmetry": 0.26, "isotope": "33S", "quadrupole_coupling_size_MHz": 6.95, "highest_NQR_line_MHz": 3.51}}}, "ground_state": {"method": "r²SCAN+rVV10", "program": "dft", "energy_above_hull_meV_per_atom": 73, "magnetic_order": "none"}, "run_times": {"this_property": ["r²SCAN+rVV10 single point with electric field gradients (15 atoms, 108 k-points): 39 s on 4 vCPUs (Intel Xeon)."]}}